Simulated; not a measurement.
{"formula": "NiCr2O4", "space_group": "Ima2", "property": "vacancy", "of": {"defect": "Cr vacancy", "site": ["Cr", "4a", 0, 0, 0.4994], "charge": 0}, "method": {"name": "r²SCAN+U (U = 2.4 eV on Ni and 1 eV on Cr) supercell, relaxed in a fixed cell", "program": "dft", "known_error": ""}, "notes": ["It is in an antiferromagnetic supercell of 112 atoms that repeats every 11.7 Å.", "With a U, the energy of elemental Cr has a shift that is fitted to measured formation enthalpies.", "In the compound the chemical potential of Cr is at most its element's, and wherever it is lower, the vacancy costs less by as much.", "Only the neutral defect was calculated, though in a crystal with a gap a charged one may cost less.", "An element's sites are numbered in the order in which the structure lists them.", "The remaining notes are on the crystal's structure and ground state.", "In our tests on oxides, the gap in r²SCAN with a U missed measured ones by 0.5 eV on average, and was about as often too wide as too narrow.", "r²SCAN+U can choose the wrong magnetic order, or give one to a crystal that really has none.", "With a U, an order of the d orbitals can distort a crystal far more than it really does."], "caution": "The crystal's structure or ground state is in some doubt; see the notes after the results.", "values": {"formation_energy_with_its_atom_put_in_its_element_eV": 6.53, "element_as": "Cr's fitted energy", "change_of_net_moment_muB": 2.0}, "structure": {"cell": {"a": 6.063, "b": 8.172, "c": 5.83}, "sites": [["Ni", "4b", 0.25, 0.1336, 0], ["Cr", "4a", 0, 0, 0.4994], ["Cr", "4b", 0.25, 0.7484, 0.2444], ["O", "4b", 0.25, 0.5045, 0.224], ["O", "4b", 0.25, 0.5085, 0.7734], ["O", "8c", 0.0291, 0.7428, 0.9958]], "relaxed_in": "r²SCAN+U (U = 2.4 eV on Ni and 1 eV on Cr)", "starting_structure": "a measured one from the Crystallography Open Database"}, "ground_state": {"method": "r²SCAN+U", "program": "dft", "energy_above_hull_meV_per_atom": 22, "magnetic_order": "antiferromagnetic", "kind_of_order_is_decided_in_this_method": false}, "notes_on_the_results": {"notes": ["Of the sites that DFT relaxed, the cheapest is Cr1.", "Relaxing moves the nearest atoms: 6 O by 0.25 Å outwards.", "The crystal's gap in r²SCAN+U is 2.33 eV, and the vacancy leaves 1.0 empty states in it, about 0.4 eV above the valence band, and 2.0 empty states in it, about 0.8 eV above the valence band. Its filled levels lie up to about 0.3 eV above the valence band.", "If Cr's charge in the crystal is +3, as was assumed, its vacancy leaves three holes. A U can hold them on single atoms, so relaxations were started with them on chosen atoms, and with none chosen. In the lowest, they go partly to 2 Cr at 2.9 Å from the empty site. The moment within those atoms' spheres is 1.7 μB, against 2.4 in the crystal. Every start ended in that state. No start put a lone hole on a single anion. Other placements may be lower.", "A learned potential (PET-OMat) gave DFT its first guesses, and found no other low minimum by pushing the atoms around this vacancy. Four further starting structures for DFT, on one of the sites, had a new bond between two of the vacancy's anions, or one anion moved into the empty site. Those gave no clearly lower form. Also relaxed: Cr2, 0.15 eV higher (its largest move is O's 0.27 Å); Cr1 from a starting structure with an anion in the empty site, 0.15 eV higher (its largest move is O's 0.36 Å).", "The remaining notes are on the crystal's structure and ground state.", "The crystal's structure is within 0.1 Å of space group Imma.", "The crystal's relaxation began in space group Fd-3m with 14 atoms in the primitive cell, and didn't keep that symmetry.", "The magnetic order is undecided, since the lowest states are too close to rank with confidence.", "In rougher runs, whose k-points may differ, another magnetic order lies only 0.7 meV per Ni or Cr atom above the one that is given, and has a gap in r²SCAN+U that is about 0.5 eV narrower."]}, "run_times": {"this_property": ["The learned potential PET-OMat, relaxations of a supercell with a vacancy (111 atoms, 2 defect positions): 2.0 min on 16 vCPUs (AMD EPYC).", "r²SCAN+U single point, 10 runs (spin-polarised): from 17 s (28 atoms, 64 k-points) to 11 min (111 atoms, 8 k-points) on 16 vCPUs, summing to 44 min.", "r²SCAN+U single point (28 atoms, 32 k-points, spin-polarised): 30 s on 4 vCPUs (Intel Xeon).", "r²SCAN+U relaxation in a fixed cell, 20 runs (8 k-points, spin-polarised): from 2.8 min (112 atoms, 5 steps) to 47 min (111 atoms, 17 steps) on 16 vCPUs, summing to 7.5 h.", "Together these used 132 vCPU-hours.", "Its runs, timed or not, include those on the perfect crystal, but not any shared ones behind its element's energy."]}}